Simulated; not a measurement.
{"formula": "BaLaB12", "space_group": "Fm-3m", "property": "relaxed structure and formation energy", "method": {"name": "r²SCAN", "program": "dft", "known_error": "On alloys and other crystals with few anions or none in our tests, it missed measured formation enthalpies by 0.05 eV per atom and volumes by 1.5% on average. Its competing phases and elements may have used any of our builds. Put on one zero, their energies agreed within 0.13 meV per atom in nine of ten, but about one magnetic run in fifty ended in another state."}, "notes": ["A learned potential took the relaxation's first steps, and DFT finished it. No distortion of lower symmetry was looked for, except any that an order of spins or orbitals brings, so the crystal may be unstable against one.", "The hull is built from a list of measured and predicted phases of these elements, in the same method. Most of those were relaxed by a learned potential and then loosely by DFT, which in a few left the potential's cell as it was.", "The states at the Fermi level are averaged over about 0.1 eV."], "values": {"formation_energy_eV_per_atom": -0.568, "energy_above_hull_meV_per_atom": 1, "cohesive_energy_eV_per_atom": 6.3, "band_gap_eV": 0.0, "states_at_fermi_level_per_eV_per_atom": 0.07, "unenhanced_sommerfeld_coefficient_mJ_per_K2_per_mol_of_atoms": 0.17, "density_g_per_cm3": 4.54, "volume_Å3_per_atom": 10.61, "magnetic_order": "none", "dimensions_of_bonding": 3, "is_polar": false, "nearest_neighbours_Å": {"B–B": 1.7, "Ba–B": 3.09, "La–B": 3.09}, "neighbours": {"Ba": "24 B at 3.09 Å", "La": "24 B at 3.09 Å", "B": "5 B (1 at 1.70 and 4 at 1.77 Å), 2 Ba at 3.09 Å and 2 La at 3.09 Å"}, "lowest_mixture_of_other_formulas": [{"formula": "Ba2LaB18", "space_group": "P4/mmm", "share_of_atoms": 0.75, "formation_energy_eV_per_atom": -0.55, "structure_is_by_analogy": true}, {"formula": "LaB6", "space_group": "Pm-3m", "share_of_atoms": 0.25, "formation_energy_eV_per_atom": -0.628, "structure_is_from": "the Materials Project"}], "energy_above_that_mixture_meV_per_atom": 1}, "structure": {"cell": {"a": 8.408}, "sites": [["Ba", "4a", 0, 0, 0], ["La", "4b", 0.5, 0.5, 0.5], ["B", "48g", 0.1012, 0.25, 0.25]], "relaxed_in": "r²SCAN", "before_relaxation": {"source": "a calculated one from the Alexandria database", "space_group": "Fm-3m", "cell": {"a": 8.424}, "sites": [["Ba", "4a", 0, 0, 0], ["La", "4b", 0.5, 0.5, 0.5], ["B", "48g", 0.101, 0.25, 0.25]]}}, "notes_on_the_results": {"notes": ["The formation energy is relative to bcc Ba, double hcp La and α-rhombohedral B.", "Another structure of this formula, one from the Materials Project in space group P4/mmm, lies 3 meV per atom below the crystal, which counts as a tie, and has nearly the same volume.", "No moments survive from a start with parallel spins."]}, "run_times": {"relaxation_and_ground_state": ["The learned potential PET-MAD, first guess at the structure, which DFT may not use (14 atoms): 15 s on 4 vCPUs (AMD EPYC).", "r²SCAN single point, 4 runs (14 atoms): from 5 s (6×6×6 k-mesh, light settings) to 8 s (9×9×9 k-mesh) on 4 vCPUs (AMD EPYC), summing to 26 s.", "r²SCAN relaxation (14 atoms, 7×7×7 k-mesh, 6 steps): 6 s on 16 vCPUs (AMD EPYC).", "r²SCAN single point with band energies (14 atoms, 7×7×7 k-mesh, bands at 68 k-points): 10 s on 4 vCPUs (AMD EPYC).", "Together these used 5.0 vCPU-minutes."]}}